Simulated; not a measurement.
{"formula": "Fe3Si", "space_group": "Immm", "property": "Bader charges", "method": {"name": "r²SCAN, with Bader's analysis of the density", "program": "our DFT code", "known_error": "In our tests on over 100 crystals, our DFT code's and VASP's mean charges of an element differed by 0.01 e in the median, and by about 0.3 e at most, in perchlorates, where our DFT code's match a calculation with all the electrons."}, "notes": ["Sites are numbered by element in the order of the structure's list, and are given only where an element's atoms differ by 0.05 e or more.", "A Bader charge is not an oxidation state: in a salt it's usually smaller, and in an alloy it also counts how the atoms share the space.", "Our own script averages the atoms' charges, and gives any maximum of the density on a bond between two like atoms of a non-metal or metalloid to those atoms.", "Electrons between the atoms, as in an electride, count as an atom's unless the density has a maximum there.", "The remaining notes are on the crystal's structure and ground state.", "r²SCAN puts the magnetic metals Cr, Fe and Co too low in energy beside many of their compounds, so one that has been made can seem unstable, most of all where that element is among its competing phases.", "r²SCAN can give a metal moments that are too large, or that the real one lacks, and can choose the wrong order."], "caution": "The crystal's structure or ground state is in some doubt; see the notes after the results.", "values": {"mean_charges_e": {"Fe": 0.08, "Si": -0.23}, "charges_of_unlike_sites_e": {"Fe1": 0.04, "Fe2": 0.1}, "mean_basin_volumes_Å3": {"Fe": 10.9, "Si": 13.1}}, "structure": {"cell": {"a": 3.056, "b": 3.916, "c": 7.661}, "sites": [["Fe", "2a", 0, 0, 0], ["Fe", "4j", 0.5, 0, 0.2482], ["Si", "2c", 0.5, 0.5, 0]], "relaxed_in": "r²SCAN", "starting_structure": "a calculated one from the Alexandria database"}, "ground_state": {"method": "r²SCAN", "program": "our DFT code", "energy_above_hull_meV_per_atom": 33, "magnetic_order": "ferromagnetic"}, "notes_on_the_results": {"notes": ["The remaining notes are on the crystal's structure and ground state.", "The crystal lies 33 meV per atom above another structure of this formula, one from our own calculations in space group Pm-3n.", "Another structure of this formula, a measured one (COD 9015475) in space group Fm-3m, lies 18 meV per atom below the crystal."]}, "run_times": {"this_property": ["Our DFT code, r²SCAN single point with Bader charges (4 atoms, 4,320 k-points, spin-polarised): 32 s on 16 vCPUs (Intel Xeon)."]}}